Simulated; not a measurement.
{"formula": "MgSe2", "space_group": "P6_3/mmc", "property": "effective masses", "method": {"name": "r²SCAN+rVV10 without spin–orbit coupling or phonons, as the bare bands' conductivity masses, averaged over each edge's carriers at 300 K", "program": "The DFT code and BoltzTraP2 26.3.1"}, "notes": ["A carrier's mass is the harmonic mean over directions.", "The distance to the next band is the least at one k-point, among the states within 0.1 eV of the edge.", "A density-of-states mass gives the effective density of states at 300 K, and can lie under the conductivity mass where a band isn't parabolic.", "Coordinates of k are in the reciprocal axes of the conventional cell."], "caution": "Some of these results are doubtful; see the notes after them.", "values": {"electron_mass_mₑ": 0.15, "electron_masses_by_direction_mₑ": {"in the ab plane": 0.15, "along c": 0.16}, "electron_density_of_states_mass_mₑ": 0.13, "effective_density_of_conduction_states_at_300_K_per_cm3": 1.2e+18, "conduction_bottom_at": "Γ", "distance_to_the_next_conduction_band_eV": 2.39, "hole_mass_mₑ": 0.72, "hole_masses_by_direction_mₑ": {"in the ab plane": 0.87, "along c": 0.55}, "hole_density_of_states_mass_mₑ": 3.5, "effective_density_of_valence_states_at_300_K_per_cm3": 1.6e+20, "valence_top_at": "near k = (0.23, 0, 0)", "distance_to_the_next_valence_band_eV": 0.22}, "structure": {"cell": {"a": 4.151, "c": 9.848}, "sites": [["Mg", "2a", 0, 0, 0], ["Se", "4f", "1/3", "2/3", 0.1293]], "relaxed_in": "r²SCAN+rVV10", "starting_structure": "a calculated one from the Alexandria database"}, "ground_state": {"method": "r²SCAN+rVV10", "program": "dft", "energy_above_hull_meV_per_atom": 131, "magnetic_order": "none"}, "notes_on_the_results": {"notes": ["The gap of these bands, 0.22 eV, is well under HSE06's with spin–orbit coupling, 0.70, so a light band's mass is probably too light.", "The remaining notes are on the crystal's structure and ground state.", "The crystal lies 131 meV per atom above another structure of this formula, one from the Materials Project in space group Pa-3.", "In r²SCAN+rVV10, a gap as narrow as this crystal's is often half the real one, or less."], "on_the_method": {"known_error": "These bands' gap is far from HSE06's, which our tests don't cover, and a light band's mass can then be off by a factor of two or more."}}, "run_times": {"this_property": ["r²SCAN+rVV10 single point with band energies, 3 runs (6 atoms, 256 k-points): from 10 s (bands at 1 k-point) to 14 s (bands at 42 k-points) on 4 vCPUs (Intel Xeon), summing to 35 s.", "r²SCAN+rVV10 single point with band energies, 4 runs (6 atoms, 256 k-points): from 6 s to 12 s (both of those: bands at 320 k-points) on 16 vCPUs (Intel Xeon), summing to 35 s.", "BoltzTraP2, band interpolation and Boltzmann transport (6 atoms, 5 bands, 451 irreducible k-points): 38 s on 4 vCPUs (AMD EPYC).", "Together these used 14 vCPU-minutes."]}}